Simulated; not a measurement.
{"formula": "SrAg3Sn", "space_group": "Cm", "property": "orbital make-up of the electronic states", "method": {"name": "r²SCAN, with Löwdin's projections of the states", "program": "our DFT code", "known_error": "In our tests on 61 crystals, our DFT code and VASP agreed within 0.05 eV on a centre and 1 point on a share nine times in ten, but another choice of orbitals often changes a share by 10 to 60% of itself, and typically moves a centre by 0.1 eV, or by 0.3 for an early metal's d and 0.7 for a metal's p."}, "notes": ["Our DFT code projects the states on free atoms' orbitals, made orthogonal by Löwdin's method, and our own script averages over energy, so counts and shares are approximate.", "A shell's centre is the mean energy of the middle 80% of its filled states, over all its element's atoms, and its marks are the means around their 10% and 90% points. Its count includes its share of the bonds, so a formally empty shell has one too.", "Energies are from the Fermi level, and states are counted down to −12 eV, or −17 for Sn 5s and Sn 5p. A shell may have gaps between its marks, so its centre is a mean and needn't be a level. Weight in a distant band can pull a mark far out, and the centre too.", "Densities of states are of both spins, and are converged to about 5%, except beside narrow peaks and in dips. Those at the Fermi level are averaged over about 0.1 eV, so beside a steep edge they take in its tail.", "The rest of the states lies in shells that aren't named, such as most elements' outer s, or in no orbital, as between the atoms. Most metals' empty p shells aren't projected on, so their neighbours' counts and shares take in part of that weight.", "The empty d shell of Sr is projected on for the shares, and not for the counts.", "The d shell of Sr is wide enough to take in part of the neighbours' states, so its weight at the Fermi level can be too high.", "These states are calculated without spin–orbit coupling, which would split Sn 5p."], "values": {"filled_shells": {"Ag 4d": {"electrons_per_atom": 9.9, "centre_eV": -4.96, "lower_mark_eV": -5.8, "upper_mark_eV": -3.9}, "Sn 5s": {"electrons_per_atom": 1.6, "centre_eV": -7.51, "lower_mark_eV": -8.7, "upper_mark_eV": -2.4}, "Sn 5p": {"electrons_per_atom": 3.6, "centre_eV": -2.38, "lower_mark_eV": -5.4, "upper_mark_eV": -0.5}}, "states_at_the_fermi_level_per_eV_per_atom": 0.36, "mean_states_per_eV_per_atom_in_ranges_from_the_fermi_level": {"−1.5 to 0 eV": 0.36, "−0.3 to 0 eV": 0.38, "0 to 0.3 eV": 0.32, "0 to 1.5 eV": 0.37}, "shares_at_the_fermi_level_percent": {"Sn 5p": 30, "Sr 4d": 25, "Ag 4d": 7, "Sn 5s": 4, "the rest": 34}, "states_at_the_fermi_level_per_eV_per_atom_of_its_element": {"Sr 4d": 0.45, "Ag 4d": 0.041, "Sn 5s": 0.076, "Sn 5p": 0.53}}, "structure": {"cell": {"a": 7.208, "b": 6.876, "c": 6.126, "beta": 125.65}, "sites": [["Sr", "2a", 0, 0, 0], ["Ag", "2a", 0.3333, 0, 0.7328], ["Ag", "4b", 0.4954, 0.2147, 0.4919], ["Sn", "2a", 0.6689, 0, 0.2699]], "relaxed_in": "r²SCAN", "starting_structure": "a calculated one from the Alexandria database"}, "ground_state": {"method": "r²SCAN", "program": "our DFT code", "energy_above_hull_meV_per_atom": 97, "magnetic_order": "none"}, "notes_on_the_results": {"notes": ["Within 1.5 eV of the Fermi level the density of states, per eV and atom and averaged over about 0.1 eV, is highest (0.48) at the upper end of that range. Within 1.5 eV of the Fermi level it is lowest (0.28) at +0.45 eV."]}, "run_times": {"this_property": ["Our DFT code, r²SCAN single point with density of states, 2 runs (5 atoms, 8×8×8 k-mesh, 15×15×15 k-mesh for the density of states): 59 to 60 s each on 16 vCPUs (Intel Xeon).", "Of these, the runs added for the analysis of the shells (methods run: r²SCAN) used 16 vCPU-minutes.", "Of these, the runs added for the analysis of the Fermi level (methods run: r²SCAN) used 16 vCPU-minutes.", "A calculation may also rest on runs that weren't added for it."]}}